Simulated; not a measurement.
{"formula": "Hf2FeRh", "space_group": "P4/mmm", "property": "relaxed structure and formation energy", "method": {"name": "r²SCAN", "program": "dft", "known_error": "On magnetic metals in our tests, it missed measured formation enthalpies by 0.08 eV per atom and volumes by 2% on average. Its competing phases and elements may have used one too. Put on one zero, their energies agreed within 0.13 meV per atom in nine of ten, but about one magnetic run in fifty ended in another state."}, "notes": ["A learned potential took the relaxation's first steps, and DFT finished it. No distortion of lower symmetry was looked for, except any that an order of spins or orbitals brings, so the crystal may be unstable against one.", "The values with spin–orbit coupling rest on a further run, with no atom moved and the spins started along c. All the others leave it out.", "The hull is built from a list of measured and predicted phases of these elements, in the same method. Most of those were relaxed by a learned potential and then loosely by DFT, which in a few left the potential's cell as it was.", "In our tests the cohesive energies of 22 transition metals missed by 0.4 eV per atom on average, and a compound carries its elements' errors in proportion.", "The states at the Fermi level are averaged over about 0.1 eV.", "The formation energy is relative to hcp Hf, ferromagnetic bcc Fe and fcc Rh.", "r²SCAN puts the magnetic metals Cr, Fe and Co too low in energy beside many of their compounds, so one that has been made can seem unstable, most of all where that element is among its competing phases. In our tests, the formation energies of CoSb, Co₂P, Zr₂Co, HfCo₂, FeGe, FeSi and Cr₃Si lay about 0.1 to 0.2 eV per atom above measured ones, but those of Pt's alloys with Cr or Fe (CrPt₃, FePt, FePt₃ and Fe₃Pt) lay about as far below.", "r²SCAN can give a metal moments that are too large, or that the real one lacks, and can choose the wrong order."], "caution": "Some of these results are doubtful; see the notes after them.", "structure": {"cell": {"a": 3.195, "c": 6.44}, "sites": [["Hf", "2g", 0, 0, 0.2395], ["Fe", "1c", 0.5, 0.5, 0], ["Rh", "1d", 0.5, 0.5, 0.5]], "relaxed_in": "r²SCAN", "before_relaxation": {"source": "a calculated one from the Alexandria database", "space_group": "P4/mmm", "cell": {"a": 3.214, "c": 6.399}, "sites": [["Hf", "2g", 0, 0, 0.2408], ["Fe", "1c", 0.5, 0.5, 0], ["Rh", "1d", 0.5, 0.5, 0.5]]}}, "values": {"formation_energy_eV_per_atom": -0.558, "energy_above_hull_meV_per_atom": 14, "cohesive_energy_eV_per_atom": 6.27, "band_gap_eV": 0.0, "states_at_fermi_level_per_eV_per_atom": 0.52, "unenhanced_sommerfeld_coefficient_mJ_per_K2_per_mol_of_atoms": 1.22, "density_g_per_cm3": 13.02, "volume_Å3_per_atom": 16.44, "magnetic_order": "ferromagnetic", "kind_of_order_is_decided_in_this_method": true, "net_moment_μB_per_formula_unit": 0.82, "formation_energy_with_spin_orbit_eV_per_atom": -0.567, "band_gap_with_spin_orbit_eV": 0.0, "states_at_fermi_level_with_spin_orbit_per_eV_per_atom": 0.54, "dimensions_of_bonding": 3, "is_polar": false, "nearest_neighbours_Å": {"Hf–Fe": 2.74, "Hf–Rh": 2.81}, "neighbours": {"Hf": "4 Fe at 2.74 Å, 4 Rh at 2.81 Å and 6 Hf (1 at 3.08, 4 at 3.20 and 1 at 3.36 Å)", "Fe": "8 Hf at 2.74 Å, 4 Fe at 3.20 Å and 2 Rh at 3.22 Å", "Rh": "8 Hf at 2.81 Å, 4 Rh at 3.20 Å and 2 Fe at 3.22 Å"}, "lowest_mixture_of_other_formulas": [{"formula": "HfFe2", "space_group": "Fd-3m", "share_of_atoms": 0.375, "formation_energy_eV_per_atom": -0.256, "structure_is_from": "the Materials Project"}, {"formula": "Hf2Rh", "space_group": "Fd-3m", "share_of_atoms": 0.375, "formation_energy_eV_per_atom": -0.639, "structure_is_from": "the Materials Project"}, {"formula": "HfRh", "space_group": "Cmcm", "share_of_atoms": 0.25, "formation_energy_eV_per_atom": -0.946, "structure_is_by_analogy": true}], "energy_above_that_mixture_meV_per_atom": 14}, "notes_on_the_results": {"notes": ["Learned potentials relaxed some other structures of this formula and put them higher, and DFT didn't calculate them, so one may still be lower. The nearest is in space group Fm-3m, and is estimated to lie about 15 meV per atom higher.", "The relaxed crystal is itself among the listed phases, one from Alexandria."]}, "run_times": {"relaxation_and_ground_state": ["The learned potential PET-OMat, first guess at the structure, which DFT may not use (4 atoms): 8 s on 4 vCPUs (Intel Xeon).", "r²SCAN single point, 16 runs: from 8 s (4 atoms, 648 k-points, light settings) to 53 s (16 atoms, 162 k-points, spin-polarised, light settings) on 4 vCPUs (AMD EPYC), summing to 6.3 min.", "r²SCAN single point, 3 runs (spin-polarised): from 21 s (16 atoms, 180 k-points, light settings) to 76 s (16 atoms, 900 k-points) on 16 vCPUs (AMD EPYC), summing to 2.0 min.", "r²SCAN relaxation (4 atoms, 576 k-points, spin-polarised, 5 steps): 21 s on 4 vCPUs (AMD EPYC).", "r²SCAN relaxation, 7 runs (spin-polarised): from 21 s (4 atoms, 3,150 k-points, 5 steps) to 1.9 min (16 atoms, 900 k-points, 4 steps) on 16 vCPUs, summing to 5.5 min.", "r²SCAN single point with band energies (4 atoms, 3,600 k-points, bands at 288 k-points, spin-polarised): 20 s on 16 vCPUs (AMD EPYC).", "r²SCAN single point with density of states (4 atoms, 1,944 k-points, spin-polarised): 41 s on 4 vCPUs (AMD EPYC).", "r²SCAN+SOC single point with density of states (4 atoms, 1,944 k-points): 2.0 min on 16 vCPUs (AMD EPYC).", "Together these used 3.1 vCPU-hours."]}}